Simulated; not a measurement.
{"formula": "InSbO4", "space_group": "P2_1/c", "property": "point defect", "of": {"defect": "W on Sb's site"}, "method": {"name": "HSE06 supercell at one k-point, with the atoms held where r²SCAN left them after a search in PBEsol, and corrected for its size", "program": "VASP 6.6.1, with our DFT code for the band gap and the permittivities, and pydefect 0.10.1 for the correction"}, "notes": ["Charges from +1 to −1 were calculated, in a supercell of 72 atoms whose images lie 9.6 Å apart. There, at one mean-value k-point, away from Γ, VASP relaxed ten defect structures with PBEsol, and then, with r²SCAN, the best at each charge that the defect held. A relaxation stops, often at its first step in the second functional, once it is predicted to gain under 4 meV more in the first or 8 meV in the second, and that gain is counted. One that runs out of steps may have up to 50 meV left. The size correction (after Kumagai and Oba) uses a static permittivity of 9.8 to 13.0 by axis.", "Only the nearest neighbours are listed, so longer bonds may be left out.", "The remaining notes are on the crystal's structure and ground state.", "The gap of an oxide of Zn, Cd, In or tetravalent Sn in r²SCAN is often half the real one."], "caution": "Some of these results are doubtful; see the notes after them.", "structure": {"cell": {"a": 5.754, "b": 4.802, "c": 5.691, "beta": 111.22}, "sites": [["In", "2a", 0, 0, 0], ["Sb", "2d", 0.5, 0, 0.5], ["O", "4e", 0.1712, 0.1714, 0.3686], ["O", "4e", 0.3631, 0.7141, 0.6737]], "relaxed_in": "r²SCAN", "starting_structure": "a calculated one from the Alexandria database"}, "values": {"host_band_gap_eV": 2.74, "stable_charges": [1, 0], "transition_levels": [{"charges": "+1/0", "above_valence_band_eV": 2.71, "below_conduction_band_eV": 0.02, "kind": "shallow donor"}]}, "ground_state": {"method": "r²SCAN", "program": "our DFT code", "energy_above_hull_meV_per_atom": 0, "magnetic_order": "none"}, "notes_on_the_results": {"notes": ["VASP then ran HSE06 on two of the defect's structures and on the perfect cell, with the atoms held. Those are the states that were stable in r²SCAN or might become so, with any other spin that lay lowest in PBEsol but that neither of the two could hold, and the hybrid hasn't tested any other charge. The valence-band top is the perfect cell's highest level, moved by r²SCAN's step from its k-point to the true top, and the gap of 2.7 eV is HSE06's by our DFT code. These values leave out spin–orbit coupling, which hardly changes the ground state's gap.", "As the Fermi level rises through the gap, the defect's charge goes from +1 to 0. (+1/0) is shallow: no deeper state of its electron was found, and a hydrogen-like model with a calculated band mass of 0.24 free-electron masses binds it by roughly 0.024 eV. No negative state was found to be stable in the gap.", "Counting from the valence-band top, the study from r²SCAN's energies, in the same gap, has (+1/0) shallow, about 0.024 eV from the conduction-band bottom by a hydrogen-like model.", "At a charge of +1, it has 6 O at 1.88 to 1.97 Å, where Sb had 6 O at 1.95 to 2.02 Å.", "Where W has a partly filled d or f shell, its levels are less sure, since its structures and spins come from semilocal functionals, and a hybrid too can misplace such a shell. At a charge of −1 the extra electrons spread widely from each of the search's usual starting structures that settled in PBEsol, whose conduction band lies too low. So four distorted starting structures were relaxed again at a k-point where that band lies 0.90 eV higher. None gave a settled structure with those electrons localised in the gap. A DX centre isn't ruled out.", "A shallow level's depth isn't the hybrid's own, since the model takes its mass and permittivity from the study in r²SCAN. HSE06 often makes so wide a gap too narrow, by a few tenths of an eV or, in the widest, by over 2 eV, so levels may lie further from one edge or both than is given, and one just inside the true gap may be missed."], "on_the_method": {"known_error": "Twenty donors' levels were 0.13 eV from measured ones on average, but the eight deeper than 0.1 eV were 0.3 off and the worst 1.2."}}, "run_times": {"this_property": ["Our DFT code, r²SCAN single point (12 atoms, 64 k-points): 11 s on 4 vCPUs (AMD EPYC).", "Our DFT code, HSE06 single point (12 atoms, 64 k-points): 28 s on 16 vCPUs (AMD EPYC).", "Our DFT code, r²SCAN single point with band energies (12 atoms, 126 k-points, bands at 4 k-points): 13 s on 4 vCPUs (AMD EPYC).", "Our DFT code, r²SCAN DFPT Γ-point phonons, permittivity and Born charges with their ground state (12 atoms, 96 k-points, further k-points of its own for the field's response): 83 s on 16 vCPUs (AMD EPYC).", "pydefect, finite-size charge corrections, 13 runs: 1 to 6 s each on 4 vCPUs, summing to 42 s.", "Its runs, timed or not, include those on the perfect crystal, and the semilocal search for the defect's structures."]}}